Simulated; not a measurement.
{"formula": "Eu(OH)2·H2O", "space_group": "P2_1/m", "property": "relaxed structure and formation energy", "method": {"name": "r²SCAN", "program": "dft", "known_error": "On oxides and halides in our tests, it missed measured formation enthalpies by 0.07 eV per atom and volumes by 1% on average. Its competing phases and elements may have used any of our builds. Put on one zero, their energies agreed within 0.13 meV per atom in nine of ten, but about one magnetic run in fifty ended in another state."}, "notes": ["A learned potential took the relaxation's first steps, and DFT finished it. No distortion of lower symmetry was looked for, except any that an order of spins or orbitals brings, so the crystal may be unstable against one.", "The hull is built from a list of measured and predicted phases of these elements, in the same method. Most of those were relaxed by a learned potential and then loosely by DFT, which in a few left the potential's cell as it was.", "The formation energy leaves out zero-point energy, which matters with so much hydrogen.", "A label such as O1 counts that element's sites, in the structure's order.", "The formation energy is relative to distorted bcc Eu (antiferromagnetic in r²SCAN), O₂ molecules and H₂ molecules.", "r²SCAN can make the volume of a compound of divalent Eu 5% too small.", "Going by its formulas, the lowest mixture of competing phases holds more trivalent Eu than the crystal does. r²SCAN binds that ion too weakly, and so puts the crystal too low against that mixture, by up to about 80 meV per atom.", "r²SCAN can choose the wrong magnetic order in a metal."], "caution": "Some of these results are doubtful; see the notes after them.", "structure": {"cell": {"a": 6.107, "b": 3.95, "c": 6.611, "beta": 110.62}, "sites": [["Eu", "2e", 0.1348, 0.25, 0.2825], ["O", "2e", 0.1593, 0.25, 0.6909], ["O", "2e", 0.5842, 0.25, 0.3718], ["O", "2e", 0.8003, 0.25, 0.9281], ["H", "2e", 0.2143, 0.25, 0.8472], ["H", "2e", 0.6394, 0.25, 0.9187], ["H", "4f", 0.3354, 0.5539, 0.6671]], "relaxed_in": "r²SCAN", "before_relaxation": {"source": "a guess, made by putting other elements into another crystal's structure, and relaxing or resizing it with learned potentials", "space_group": "P2_1/m", "cell": {"a": 6.065, "b": 3.937, "c": 6.724, "beta": 112.8}, "sites": [["Eu", "2e", 0.1316, 0.25, 0.278], ["O", "2e", 0.1591, 0.25, 0.689], ["O", "2e", 0.5902, 0.25, 0.3855], ["O", "2e", 0.7962, 0.25, 0.9216], ["H", "2e", 0.2398, 0.25, 0.8455], ["H", "2e", 0.6313, 0.25, 0.908], ["H", "4f", 0.3303, 0.5531, 0.6539]]}}, "values": {"formation_energy_eV_per_atom": -1.59, "energy_above_hull_meV_per_atom": 14, "cohesive_energy_eV_per_atom": 4.1, "band_gap_eV": 0.0, "states_at_fermi_level_per_eV_per_atom": 0.11, "unenhanced_sommerfeld_coefficient_mJ_per_K2_per_mol_of_atoms": 0.25, "density_g_per_cm3": 4.54, "volume_Å3_per_atom": 9.33, "magnetic_order": "ferromagnetic", "kind_of_order_is_decided_in_this_method": false, "net_moment_μB_per_formula_unit": 7.0, "dimensions_of_bonding": 3, "is_polar": false, "nearest_neighbours_Å": {"O–H": 0.96, "Eu–O": 2.51}, "neighbours": {"Eu": "9 O (7 at 2.51 to 2.72 and 2 at 3.05 Å) [1 more O at 3.61 Å]", "O1 and O3": "1 H at 0.96 to 0.97 Å and 3 Eu at 2.51 to 2.72 Å", "O2": "2 H at 1.00 Å (102° apart) and 3 Eu (1 at 2.60 and 2 at 3.05 Å)", "H1": "1 O at 0.97 Å, facing 2 O at 2.49 Å (O–H···O 124°)", "H2": "1 O at 0.96 Å, facing 1 O at 2.78 Å (O–H···O 153°, beyond van der Waals contact)", "H3": "1 O at 1.00 Å, facing 1 O at 1.66 Å (O–H···O 169°)"}, "shortest_distances_of_other_pairs_Å": {"Eu–Eu": 3.95}, "lowest_mixture_of_other_formulas": [{"formula": "Eu(OH)3", "space_group": "P6_3/m", "share_of_atoms": 0.875, "formation_energy_eV_per_atom": -1.83, "structure_is_from": "the Materials Project"}, {"formula": "H2", "share_of_atoms": 0.125}], "energy_above_that_mixture_meV_per_atom": 12}, "measured": ["Measured on Eu(OH)2(H2O) (phase not stated): density 4.67 g/cm³."], "notes_on_the_results": {"notes": ["The states at the Fermi level are averaged over about 0.1 eV. Its bands overlap so little that this average may be what gives it most of them, so they and the Sommerfeld coefficient are only rough.", "Through its 9 O, Eu shares faces with 2 Eu, and edges with 6 Eu.", "The strongest bonds, judged by their lengths, form a three-dimensional network, which would be layers without the Eu–O bonds of 3.05 Å or more.", "The crystal lies 14 meV per atom above another structure of this formula, one built by analogy in space group Pmc2_1. That structure has a formation energy of −1.603 eV per atom and 9.3 Å³ per atom, and is listed with 16 atoms in its primitive cell. On its own mesh of k-points, that structure's gap is zero in r²SCAN (a full calculation may find another magnetic order, and a gap that differs by about 1 eV).", "The magnetic order is undecided, since the lowest states are too close to rank with confidence.", "It has no gap, as the valence and conduction bands overlap, by at least 0.08 eV. r²SCAN puts europium's filled 4f states too high, which often closes a gap, and then makes its magnetic order unreliable. In that functional the crystal's electrons nearly fill whole bands, so the real one may well be a semiconductor."]}, "run_times": {"relaxation_and_ground_state": ["The learned potential PET-OMat, first guess at the structure, which DFT may not use (16 atoms): 11 s on 4 vCPUs (AMD EPYC).", "r²SCAN single point (16 atoms, 60 k-points, spin-polarised): 17 s on 4 vCPUs (Intel Xeon).", "r²SCAN single point, 16 runs (spin-polarised): from 8 s (16 atoms, 120 k-points, light settings) to 37 s (16 atoms, 588 k-points) on 16 vCPUs (Intel Xeon), summing to 4.1 min.", "r²SCAN relaxation (16 atoms, 240 k-points, spin-polarised, 9 steps): 39 s on 16 vCPUs (Intel Xeon).", "r²SCAN single point with band energies, 2 runs (16 atoms, 588 k-points, spin-polarised): 20 s (bands at 29 k-points) and 40 s (bands at 421 k-points) on 16 vCPUs (Intel Xeon).", "Together these used 94 vCPU-minutes."]}}